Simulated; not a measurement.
{"material": "amorphous Ti₇₈Zr₂₂ oxide", "nominal_atomic_percent": {"O": 66.67, "Ti": 26.0, "Zr": 7.33}, "how_its_cells_were_made": "The learned potential PET-MAD-S 1.6 cooled 6 melts of about 100 atoms (starting temperature 2900 to 3300 K) at 63 to 74 K/ps, with its pressure corrected to DFT's, to 45% of their starting temperature, and then to 300 K in a few ps. VASP, in r²SCAN+rVV10 without spin, then relaxed each glass's atoms and volume at 0 K. Springs kept the hot anions from pairing. So fast a quench leaves more disorder than a real glass has, and the composition may really crystallise or unmix.", "cell": "Number 3 of 6. One cell's values scatter about the glass's.", "atoms_in_the_cell": {"O": 66, "Ti": 26, "Zr": 7}, "structure": {"method": "A learned potential's quench, last relaxed in r²SCAN+rVV10 by our DFT code.", "cubic_cell_side_angstrom": 10.399, "positions_angstrom": {"O": [[10.2, 9.83, 10.32], [2.91, 10.21, 3.99], [9.09, 8.58, 2.22], [7.01, 4.17, 6.84], [2.91, 1.72, 9.3], [9.76, 8.71, 4.9], [1.12, 7.0, 2.76], [5.31, 2.22, 10.02], [3.02, 5.68, 6.48], [9.2, 9.58, 7.78], [5.07, 1.31, 3.9], [3.41, 5.17, 3.4], [6.44, 9.26, 5.24], [8.4, 1.94, 0.57], [7.24, 2.71, 4.55], [6.27, 5.98, 1.26], [6.02, 2.88, 1.9], [2.74, 7.09, 8.53], [1.64, 3.54, 6.56], [2.27, 2.58, 4.29], [7.42, 0.4, 2.59], [4.68, 10.31, 8.86], [3.44, 3.87, 1.06], [0.77, 0.66, 4.91], [6.93, 7.76, 3.11], [4.56, 3.72, 5.23], [6.53, 4.4, 9.62], [6.43, 4.88, 3.66], [6.81, 8.54, 8.01], [5.26, 10.32, 0.93], [6.12, 1.32, 6.67], [8.76, 3.89, 2.58], [8.37, 2.38, 8.05], [7.39, 7.96, 0.08], [9.16, 4.23, 10.23], [9.26, 3.7, 5.58], [10.36, 7.2, 9.22], [7.41, 0.24, 9.83], [1.67, 6.47, 0.43], [5.43, 6.31, 7.76], [5.35, 6.41, 5.26], [7.85, 6.16, 8.75], [1.28, 9.52, 2.39], [1.31, 9.01, 6.91], [2.68, 9.12, 0.16], [4.31, 5.57, 9.92], [3.55, 7.07, 1.87], [2.62, 1.34, 1.4], [4.15, 8.64, 6.53], [3.4, 1.08, 6.48], [0.09, 1.72, 2.5], [0.05, 6.61, 6.37], [0.93, 4.22, 1.35], [0.44, 1.17, 7.36], [0.4, 2.16, 10.2], [1.82, 4.41, 9.23], [4.46, 8.43, 3.75], [7.77, 7.07, 6.17], [9.53, 6.42, 0.99], [1.04, 5.14, 4.6], [9.02, 6.16, 3.93], [5.04, 7.9, 9.98], [8.56, 0.58, 5.52], [4.38, 3.82, 7.83], [2.08, 7.68, 4.86], [9.89, 4.86, 8.05]], "Ti": [[8.18, 4.5, 4.1], [3.65, 0.31, 0.14], [10.29, 10.06, 6.3], [0.16, 4.66, 6.34], [0.13, 6.99, 4.49], [6.13, 7.73, 6.39], [2.6, 7.75, 6.72], [5.43, 4.92, 6.49], [2.07, 2.82, 0.11], [6.21, 6.38, 9.66], [6.2, 9.36, 9.5], [6.76, 1.18, 1.14], [2.09, 5.52, 2.06], [8.12, 4.2, 8.66], [2.65, 8.43, 3.31], [7.77, 2.03, 6.24], [7.94, 7.15, 1.58], [0.15, 5.48, 9.91], [5.2, 3.82, 0.48], [5.63, 2.98, 3.81], [9.72, 2.95, 1.36], [1.73, 1.73, 6.06], [2.7, 4.27, 4.91], [1.58, 0.89, 3.02], [3.34, 7.4, 10.32], [3.21, 5.21, 8.35]], "Zr": [[8.98, 7.55, 7.74], [4.67, 1.79, 8.01], [9.43, 0.85, 9.26], [4.6, 10.2, 5.1], [5.25, 6.59, 3.14], [8.02, 9.4, 3.89], [0.29, 8.27, 0.94]]}}, "density": {"method": "The volume that VASP's r²SCAN+rVV10 gave after the learned potential's quench.", "known_error": "It was 4% from the measured density (root mean square) in 45 oxide glasses and dense films.", "g_per_cm3": 4.34}, "thermal_conductivity": {"method": "Calculated by the harmonic theory of Allen and Feldman, in r²SCAN+rVV10 without spin, by our plane-wave PAW DFT code. That relaxed the cell's atoms again at its volume, to 0.003 eV/Å, and found its force constants by perturbation theory, at 500 eV and Γ. They were interpolated to 4×4×4 wavevectors, with the long-ranged forces of the Born charges. A mode's diffusivity sums its couplings to the others by the heat flux, and we gave that sum's delta function a Gaussian's standard deviation of 1.2 meV, which is four spacings of the lower half of the modes. The modes have Bose–Einstein statistics, and the structure is frozen at every temperature. Anharmonicity, the long free paths of sound waves, any electrons' heat and a film's interfaces are left out.", "known_error": "It usually reads low, and it failed its check on films. For about 55 bulk oxide glasses at room temperature, it gave a median 0.8 of the measured value, and 0.65 to 1.1 for eight in ten. About a quarter of those were measured as diffusivities, which we multiplied by our own heat capacities. For 19 oxide and nitride films the median was 0.8 too, but that range was 0.5 to 1.6, and it predicted the changes between one laboratory's films no better than assuming none. In–Zn and In–Ga–Zn oxides read 0.45 to 0.75, and no oxide of Hf or Zr could be checked. Other temperatures are nearly unchecked, and the cold values can be much lower still, as Si₃N₄'s was at 100 K.", "at_300_k_w_per_m_k": 1.18, "along_x_y_and_z_at_300_k_w_per_m_k": [1.24, 1.21, 1.11], "by_temperature_w_per_m_k": {"100 K": 0.533, "150 K": 0.781, "200 K": 0.962, "250 K": 1.09, "300 K": 1.18, "400 K": 1.3, "500 K": 1.36, "600 K": 1.4}}, "dielectric_response": {"method": "Perturbation theory in r²SCAN+rVV10 by our DFT code, on a shifted 2×2×2 mesh, with the ions' part from the harmonic modes at Γ. One soft mode can dominate that part in a cell.", "known_error": "These weren't themselves checked against measurements. In 356 oxide cells both constants were a median 2% above those of a method in VASP, whose static constant erred by about 25% against measured oxides. That one was 1.6 to 1.8 times too high for five of nine films with much La or Zr, and only 0.4 to 0.6 of the four highest measured constants, those of Nb₂O₅, SrTa₂O₆, LaLuO₃ and a bismuth borate.", "electronic_dielectric_constant": 5.54, "static_dielectric_constant": 35.6, "mean_born_charges_e": {"O": -2.71, "Ti": 5.3, "Zr": 5.87}}, "run_times": ["r²SCAN+rVV10 relaxation, perturbation theory with a field and Allen–Feldman sums in our DFT code (99 atoms): 471 s on 16 vCPUs (AMD EPYC)."]}